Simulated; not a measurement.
{"formula": "SrMgAu2Ge2", "space_group": "P-3m1", "property": "electric field gradients and quadrupole couplings", "method": {"name": "r²SCAN", "program": "dft", "known_error": "These runs use's own PAW data, which differ from the ground state's."}, "notes": ["The gradients are for atoms at rest. Vzz is the tensor's principal value of largest size. A coupling is the size of eQVzz/h, for the isotope's tabulated quadrupole moment Q (Stone, IAEA, INDC(NDS)-0833, 2021).", "Spin–orbit coupling is left out, which can move the gradients at and beside Au. In our tests it moved some heavy elements' by next to nothing, and Bi's in Bi₂Se₃ by over half."], "caution": "Some of these results are doubtful; see the notes after them.", "values": {"sites": {"Sr": {"Vzz_1e21_V_per_m2": null}, "Mg": {"Vzz_1e21_V_per_m2": 0.51, "asymmetry": 0.0, "isotope": "25Mg", "quadrupole_coupling_size_MHz": 2.46, "highest_NQR_line_MHz": 0.739}, "Au": {"Vzz_1e21_V_per_m2": 23.0, "asymmetry": 0.0, "Vzz_axis": "along c", "isotope": "197Au", "quadrupole_coupling_size_MHz": 304, "highest_NQR_line_MHz": 152}, "Ge": {"Vzz_1e21_V_per_m2": 8.6, "asymmetry": 0.0, "isotope": "73Ge", "quadrupole_coupling_size_MHz": 40.8, "highest_NQR_line_MHz": 6.79}}}, "structure": {"cell": {"a": 4.438, "c": 7.445}, "sites": [["Sr", "1a", 0, 0, 0], ["Mg", "1b", 0, 0, 0.5], ["Au", "2d", "1/3", "2/3", 0.318], ["Ge", "2d", "1/3", "2/3", 0.7214]], "relaxed_in": "r²SCAN", "starting_structure": "a calculated one from the Alexandria database"}, "ground_state": {"method": "r²SCAN", "program": "dft", "energy_above_hull_meV_per_atom": 39, "magnetic_order": "none"}, "notes_on_the_results": {"notes": ["In 10²¹ V/m², Vzz comes out as −0.19 (asymmetry 0.00) at Sr. That isn't given as a value, since it changes much with the k-points.", "By Löwdin's projections in the DFT code, Au's d orbitals hold 9.62 electrons, and dxy + dx²−y² − (dxz + dyz)/2 − dz² is −0.05, with z along the axis of Vzz. These counts move charge from anions to cations, so they compare only between sites with like neighbours, and to about 0.03 electron. A positive imbalance makes Vzz more positive, but uneven p orbitals, which aren't counted, often outweigh it.", "The gradient at Au is less sure than the known error says. Those of linear gold(I) were 11 to 38% too small, and those of square-planar gold(III) up to 1.9 mm/s off, most of all where the measured one is near zero.", "At Mg and Ge, a coarser mesh of k-points may change the gradient by up to a quarter, or by 0.04 × 10²¹ V/m² where it is small."]}, "run_times": {"this_property": ["r²SCAN single point with electric field gradients (6 atoms, 3,600 k-points): 2.1 min on 4 vCPUs (Intel Xeon).", "r²SCAN single point with electric field gradients on a coarser k-mesh as a check (6 atoms, 1,764 k-points): 29 s on 4 vCPUs (Intel Xeon).", "r²SCAN single point (6 atoms, 847 k-points): 19 s on 4 vCPUs (AMD EPYC).", "Together these used 12 vCPU-minutes."]}}